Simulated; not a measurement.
{"formula": "YCu2Ge2", "space_group": "P4/nmm", "property": "electric field gradients and quadrupole couplings", "method": {"name": "r²SCAN", "program": "dft", "known_error": "In our tests on 74 crystals, 83 quadrupole couplings of various elements lay typically 10% from the measured ones, and within 25% four times in five, though small ones can be far off."}, "notes": ["The gradients are for atoms at rest. Vzz is the tensor's principal value of largest size. A coupling is the size of eQVzz/h, for the isotope's tabulated quadrupole moment Q (Stone, IAEA, INDC(NDS)-0833, 2021). A site's number counts its element's sites in the structure's order."], "caution": "Some of these results are doubtful; see the notes after them.", "values": {"sites": {"Y": {"Vzz_1e21_V_per_m2": 3.12, "asymmetry": 0.0}, "Cu1": {"Vzz_1e21_V_per_m2": -0.52, "asymmetry": 0.0, "Vzz_axis": "along c", "isotope": "63Cu", "quadrupole_coupling_size_MHz": 2.79, "highest_NQR_line_MHz": 1.39}, "Cu2": {"Vzz_1e21_V_per_m2": -0.96, "asymmetry": 0.0, "Vzz_axis": "along c (towards a neighbouring Ge)", "isotope": "63Cu", "quadrupole_coupling_size_MHz": 5.11, "highest_NQR_line_MHz": 2.55}, "Ge1": {"Vzz_1e21_V_per_m2": -10.7, "asymmetry": 0.0, "isotope": "73Ge", "quadrupole_coupling_size_MHz": 50.9, "highest_NQR_line_MHz": 8.48}, "Ge2": {"Vzz_1e21_V_per_m2": 0.32, "asymmetry": 0.0, "isotope": "73Ge", "quadrupole_coupling_size_MHz": 1.53, "highest_NQR_line_MHz": 0.255}}}, "structure": {"origin_choice": 2, "cell": {"a": 4.085, "c": 10.056}, "sites": [["Y", "2c", 0.25, 0.25, 0.2445], ["Cu", "2a", 0.75, 0.25, 0], ["Cu", "2c", 0.25, 0.25, 0.6342], ["Ge", "2b", 0.75, 0.25, 0.5], ["Ge", "2c", 0.25, 0.25, 0.8676]], "relaxed_in": "r²SCAN", "starting_structure": "a calculated one from the Alexandria database"}, "ground_state": {"method": "r²SCAN", "program": "dft", "energy_above_hull_meV_per_atom": 47, "magnetic_order": "none"}, "notes_on_the_results": {"notes": ["At Cu1, a coarser mesh of k-points changes the gradient by 5%.", "At Cu2, a coarser mesh of k-points changes the gradient by 8%.", "By Löwdin's projections, Cu1's d orbitals hold 9.70 electrons, and dxy + dx²−y² − (dxz + dyz)/2 − dz² is +0.02, with z along the axis of Vzz; Cu2's d orbitals hold 9.68 electrons, and dxy + dx²−y² − (dxz + dyz)/2 − dz² is +0.01, with z along the axis of Vzz. These counts move charge from anions to cations, so they compare only between sites with like neighbours, and to about 0.03 electron. A positive imbalance makes Vzz more positive, but uneven p orbitals, which aren't counted, often outweigh it.", "At Y, Ge1 and Ge2, a coarser mesh of k-points may change the gradient by up to a quarter, or by 0.04 × 10²¹ V/m² where it is small.", "The remaining notes are on the crystal's structure and ground state.", "The crystal lies 47 meV per atom above another structure of this formula, one from the Materials Project in space group I4/mmm."]}, "run_times": {"this_property": ["r²SCAN single point with electric field gradients (10 atoms, 2,312 k-points): 23 s on 16 vCPUs (AMD EPYC).", "r²SCAN single point with electric field gradients (10 atoms, 1,152 k-points): 64 s on 4 vCPUs (Intel Xeon).", "r²SCAN single point (10 atoms, 576 k-points): 30 s on 4 vCPUs (AMD EPYC).", "Together these used 12 vCPU-minutes."]}}